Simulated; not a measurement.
{"formula": "PdAu5Sn8", "space_group": "I-4", "property": "plasma frequency and Fermi velocity", "method": {"name": "r²SCAN", "program": "The DFT code and BoltzTraP2 26.3.1", "known_error": "In our tests on 28 metals, its plasma frequencies missed the measured ones by 13% in the median and were mostly too high, most of all in the magnets Fe and FeSn, at 1.7 and 2.6 times the measured."}, "notes": ["BoltzTraP2 interpolated the bands from 1760 irreducible k-points. The sums over the Fermi surface are at 300 K, without spin–orbit coupling. The plasma frequency is Drude's, unscreened. All electrons are taken to have one mean free path λ, which isn't calculated. Correlations that make electrons heavier are left out."], "structure": {"cell": {"a": 8.74, "c": 8.43}, "sites": [["Pd", "2a", 0, 0, 0], ["Au", "2c", 0, 0.5, 0.25], ["Au", "8g", 0.1342, 0.2657, 0.5927], ["Sn", "8g", 0.0328, 0.184, 0.284], ["Sn", "8g", 0.087, 0.3141, 0.9216]], "relaxed_in": "r²SCAN", "starting_structure": "a calculated one from the Alexandria database"}, "values": {"plasma_frequency_eV": 5.05, "rms_fermi_velocity_1e5_m_per_s": 7.75, "resistivity_times_mean_free_path_1e-16_ohm_m2": 15.9, "lowest_plasma_frequency_eV": 4.86, "highest_plasma_frequency_eV": 5.41, "resistivity_times_mean_free_path_along_best_axis_1e-16_ohm_m2": 14.3, "resistivity_times_mean_free_path_along_worst_axis_1e-16_ohm_m2": 16.9}, "ground_state": {"method": "r²SCAN", "program": "dft", "energy_above_hull_meV_per_atom": 142, "magnetic_order": "none"}, "notes_on_the_results": {"notes": ["The plasma frequency is 4.86 eV in the ab plane and 5.41 along c, with a root mean square of 5.05. On their own k-mesh, these sums have 0.37 states per eV and atom at the Fermi level.", "The resistivity times λ is 16.9 × 10⁻¹⁶ Ω m² in the ab plane and 14.3 along c, with a harmonic mean of 15.9."]}, "run_times": {"this_property": ["r²SCAN single point with band energies, 10 runs (14 atoms, 192 k-points): from 10 s (bands at 42 k-points) to 5.5 min (bands at 880 k-points) on 16 vCPUs, summing to 18 min.", "BoltzTraP2, band interpolation and Boltzmann transport, 5 runs (14 atoms, 7 bands): from 9 s (42 irreducible k-points) to 28 s (1,760 irreducible k-points) on 4 vCPUs (Intel Xeon), summing to 75 s.", "Together these used 5.0 vCPU-hours."]}}